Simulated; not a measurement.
{"step": "MoOCl2* → MoOCl* + Cl*", "face": "Mo₃Si(110)", "about": "Part of a network of reactions for the thermal atomic layer deposition of Mo3Si on itself. The slab was cut from the crystal at rev-vdW-DF2's lattice (a = 4.891 Å), and is 6.7 Å thick, with its lowest 44% of atoms held and Si outermost. In rev-vdW-DF2 it had the lowest surface energy of 15 endings of 5 low-index faces that aren't polar, each in its smallest cell, at chemical potentials midway between those of the film's equilibria with its two neighbouring solids. In rev-vdW-DF2's tests of this slab with Cl, CO and an adatom, a finer k-mesh than the energies' moved an energy of adsorption by up to 0.008 eV (0.5%), a wider cell (where the site was the same) by 0.005 eV (0.3%), and more held layers by 0.05 eV (3.1%), where the percentages are of those energies' mean size.", "method": "Plane-wave PAW DFT in our DFT code. rev-vdW-DF2 made the structures and vibrations, from starts that learned potentials proposed, and r²SCAN+rVV10, optB88-vdW and RPBE are single points on those structures. optB88-vdW is close kin to rev-vdW-DF2, so their agreement shows little, and RPBE has no dispersion, so it binds large fragments too weakly. A star marks what is adsorbed. Each fragment is alone in its cell on a clean face, where a film that grows is crowded and rough. Energies are electronic, with no zero-point energy unless they say so. The slab is Mo48Si24, with its lowest 32 atoms held, in a cell of 1.35 nm² by 22.5 Å, with a dipole correction. Its k-mesh is 2×2 shifted for structures and 3×3 shifted for energies, which are extrapolated from a Gaussian smearing of 0.2 eV. Each energy had a search for lower electronic states. rev-vdW-DF2's also tested for a magnet, and the other methods have spin only where it found one. Wavenumbers are with the slab held still, so by the reduced mass the stretch of a bond to one of its atoms is too low, by up to about half where that atom is much the lighter. Reactants and products are each at their lowest found, and apart, from runs that aren't among those timed here. Atoms count as bonded within 1.22 times the sum of their covalent radii plus 0.1 Å, and hollows of different stacking aren't told apart.", "search": "The learned potential PET-MAD began 18 scans and 40 guesses with the bonds half made, and refined the lowest, which it also tried at 24 other places. Another learned potential climbed from 32 copies of the lowest tops. DFT tried 2 of the lowest paths, and a lower one may exist. Moves between sites and conformers are taken to be faster than the step. One calculator jumped between all these structures, which is the likely cause of any warning on its trajectory's energy.", "known_errors": ["Against 15 barriers of small molecules on Ru, Rh, Ir and NiAl, derived from measurements (three are those of functionals that match molecular beams, one of them RPBE), the mean absolute error was 0.41 eV (46% of the mean size) in rev-vdW-DF2, 0.50 (55%) in r²SCAN+rVV10, 0.35 (39%) in optB88-vdW and 0.16 (18%) in RPBE. On average rev-vdW-DF2 put the 7 from the gas 0.56 eV (77%) too low, the 5 splittings on the surface 0.29 eV (31%) too low and the 3 recombinations 0.28 eV (22%) too high. In rev-vdW-DF2, 29 differences between them of over 0.2 eV (0.87 on average) were 58% off, and 86% had the right sign. So rev-vdW-DF2 missed our pass mark (0.2 eV and 25%, with differences under 50% off and 85% right in sign). RPBE met it. Trends between faces are barely tested. No measured case had a halogen, a precursor or a large ligand, or was on Mo or a silicide.", "In all 26 whole reactions that were checked against tabulated enthalpies (of metal halides, carbonyls and RuO₄), all four methods put the way from the gaseous precursor to the film too far uphill, by a mean 1.6 to 1.9 eV a molecule (47% to 57% of the mean size). Their spread doesn't show this error, and how it's shared among the steps is unknown.", "A random 162 steps were searched again on PET-MAD alone, about three times as hard and from another seed. In rev-vdW-DF2 its top was over 0.1 eV lower (about 14% of a typical barrier) in 24, and that much higher in 11. Only 10 of the lower ones were converged saddles that lead to the products, and those were at most 0.5 eV lower.", "As a test of the program alone, VASP made r²SCAN+rVV10 single points on the same structures for 1099 steps of smaller fragments without spin. Its barriers differed from our DFT code's by a mean 0.004 eV (0.6% of their mean size), and by at most 0.03."], "outcome": "The top is a saddle that was converged on DFT's forces, with a negative curvature along its mode. DFT relaxations from its two sides gave the structures before and after it. Those could stop at 0.05 eV/Å, so either may be a shelf and no true minimum. The saddle's mode hardly changes the reacting Mo–Cl distance, so it's mainly another motion, such as a turn, a slide or an approach to the slab.", "top_above_the_reactants_eV": {"rev-vdW-DF2": 0.13, "r²SCAN+rVV10": 0.12, "optB88-vdW": 0.14, "RPBE": 0.21, "range": "0.09 eV, 60% of their mean size (0.02 eV without RPBE)"}, "reaction_energy_eV": {"rev-vdW-DF2": -0.03, "r²SCAN+rVV10": -0.09, "optB88-vdW": -0.02, "RPBE": -0.2, "range": "0.18 eV, of values near zero (0.07 eV without RPBE)", "signs": "too near zero to tell"}, "rates": {"about": "By transition-state theory, at kT/h over the highest in free energy of the top and the two sides, with no tunnelling, diffusion or count of equivalent paths. Where two fragments meet, a constant is per site, and is to be multiplied by both coverages. The adsorbate's atoms vibrate harmonically on a rigid slab, with imaginary modes and those under 50 cm⁻¹ raised to that, which understates the entropy of what is loosely bound.", "°C": [200, 300, 400], "forward": {"rev-vdW-DF2_zero_point_change_to_the_top_eV": -0.02, "rev-vdW-DF2_prefactor_over_the_top_at_300_°C_per_s": "4.7e+12", "log10_rate_constant_per_s": {"rev-vdW-DF2": [11.4, 11.7, 11.8], "r²SCAN+rVV10": [11.5, 11.7, 11.9], "optB88-vdW": [11.3, 11.6, 11.8], "RPBE": [10.6, 11.0, 11.2], "range": [0.9, 0.7, 0.7], "range_without_RPBE": [0.2, 0.1, 0.1]}}, "backward": {"rev-vdW-DF2_zero_point_change_to_the_top_eV": 0.0, "rev-vdW-DF2_prefactor_over_the_top_at_300_°C_per_s": "1.4e+12", "log10_rate_constant_per_s": {"rev-vdW-DF2": [10.4, 10.7, 10.9], "r²SCAN+rVV10": [9.9, 10.3, 10.6], "optB88-vdW": [10.5, 10.8, 11.0], "RPBE": [7.8, 8.5, 9.1], "range": [2.7, 2.3, 1.9], "range_without_RPBE": [0.6, 0.5, 0.4]}}}, "in_rev-vdW-DF2": {"apart": {"MoOCl2*": "Mo to 3 Mo and 2 Si; Cl to 1 Mo; O to 1 Mo and 1 Si", "MoOCl*": "Mo to 3 Mo and 2 Si; O to 1 Mo and 1 Si", "Cl*": "Cl to 1 Mo and 1 Si"}, "along_the_path": {"before": {"eV_against_the_top_on_the_structures_mesh": -0.12, "parting_Mo1–Cl2_Å": 2.32, "bonded": "Mo to 3 Mo and 2 Si; Cl to 1 Mo; O to 1 Mo and 1 Si"}, "top": {"eV_against_the_top_on_the_structures_mesh": 0.0, "parting_Mo1–Cl2_Å": 2.75, "bonded": "Mo to 3 Mo and 2 Si; Cl to 1 Mo and 1 Si; O to 1 Mo and 1 Si"}, "after": {"eV_against_the_top_on_the_structures_mesh": -0.08, "parting_Mo1–Cl2_Å": 3.61, "bonded": "Mo to 3 Mo and 2 Si; Cl to 1 Mo; O to 1 Mo and 1 Si"}}, "at_the_top": {"bonds_to_the_slab_Å": {"Mo1–Si(s)": [2.41, 2.66], "Mo1–Mo(s)": [2.71, 2.72, 2.98], "Cl2–Si(s)": [2.57], "Cl2–Mo(s)": [2.78], "O4–Si(s)": [1.73], "O4–Mo(s)": [2.18]}, "own_bonds_Å": {"Mo1–Cl2": 2.75, "Mo1–Cl3": 2.4, "Mo1–O4": 2.04}, "bader_charge_e": -1.63, "bader_charges_e": {"Mo1": 0.83, "Cl2": -0.57, "Cl3": -0.56, "O4": -1.33}, "work_function_eV": {"clean": 4.7, "with_it": 5.19}, "d_band_centre_of_the_bonded_atoms_when_clean_eV": -0.34, "largest_move_of_a_slab_atom_Å": 0.15, "wavenumbers_cm-1": "45i 66 77 106 116 154 192 206 300 309 436 527", "structure_Å": "Mo1 0.00 0.00 0.95; Cl2 -2.57 -0.19 1.90; Cl3 0.59 -1.91 2.28; O4 -0.34 2.00 1.13; Mo(s) 0.58 -0.76 -1.60; Mo(s) -1.44 0.64 -1.58; Mo(s) 1.01 2.00 -0.59; Si(s) 2.52 -0.02 0.10; Si(s) -1.55 -1.57 -0.02; Mo(s) -3.88 -0.58 -0.52; Si(s) -1.44 2.84 0.08"}}, "run_times": ["a search for a fragment's poses with the learned potential PET-MAD (76 atoms): 449 s on 16 vCPUs (AMD EPYC).", "a search for a step's saddles with the learned potential PET-MAD (76 atoms): 615 s on 16 vCPUs (Intel Xeon).", "rev-vdW-DF2 search for a saddle and its ends in our DFT code, with the learned potential PET-MAD choosing the steps, 2 runs (76 atoms): 387 to 907 s each on 16 vCPUs (AMD EPYC).", "rev-vdW-DF2 relaxation of a slab in our DFT code (72 atoms): 31 s on 16 vCPUs (AMD EPYC).", "rev-vdW-DF2 single point on a slab in our DFT code, with a search for lower electronic states, 3 runs (72 to 76 atoms): 19 to 369 s each on 16 vCPUs (AMD EPYC).", "r²SCAN+rVV10 single point on a slab in our DFT code, with a search for lower electronic states, 2 runs (72 to 76 atoms): 95 to 165 s each on 16 vCPUs (AMD EPYC).", "optB88-vdW single point on a slab in our DFT code, with a search for lower electronic states, 2 runs (72 to 76 atoms): 30 to 63 s each on 16 vCPUs (AMD EPYC).", "RPBE single point on a slab in our DFT code, with a search for lower electronic states, 2 runs (72 to 76 atoms): 39 to 58 s each on 16 vCPUs (AMD EPYC).", "searches for saddles and their ends with a learned potential, and not DFT (76 atoms): 7 s on one shared H100.", "rev-vdW-DF2 force constants of an adsorbate by finite differences in our DFT code (76 atoms): 409 s on 16 vCPUs (AMD EPYC)."]}